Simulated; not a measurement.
{"film": "amorphous In–Ga–Zn oxide (In:Ga:Zn = 1:3:2)", "defect": "one H in an oxygen vacancy", "method": "Plane-wave PAW DFT in VASP 6.6.1, with the potentials In_d, Ga_d_GW, Zn, O and H, at 450 eV, in a periodic amorphous cell of about 72 metal atoms, made self-consistent at the one k-point (¼, ¼, ¼). Each run begins with a rough one in PBEsol, which in a charged cell gives a BRMIX warning, as it starts from neutral atoms. Every run is a single point at a structure that r²SCAN relaxed in our DFT code, in a cell that a learned potential had quenched. A defect's structure is a minimum from a search about one site. It needn't be the lowest there, nor its charge the stable one. The cell has one defect for about 100 O, and a uniform background cancels any charge. Its O are matched to the perfect film's by the least movement, which also names any vacant site, and a distance from the defect is from the nearest of that site and its H. r²SCAN and LAK are meta-GGAs, and HSE06 is a screened hybrid. A shift is a core electron's binding energy, as XPS sees it, less its element's mean in the perfect cell. An initial-state shift has no hole, and is that of the depth of r²SCAN's 1s level, for the metals too. A shift with the hole comes from the cost in total energy of taking an electron from one atom's O 1s, In 3d, Ga 2p or Zn 2p shell and out of the cell, while the valence electrons relax, without spin, and the atoms and the other core electrons are held. That cost less the 1s level's depth is set against its mean over eight O, or two atoms of that metal, drawn at random from the perfect cell, and the difference is added to the initial-state shift. A defect's cell is aligned with the perfect one on the levels of the half of the atoms that lie furthest from the defect. The atoms described are any hydroxyl's O, the nearest metal to any H on metal and, where electrons are trapped, the nearby metal or pair of metals whose spheres gain most s electrons in r²SCAN. Beside an H, those must also match the metals that hold the electrons in our DFT code. If that leaves no O or no metal, the most changed one is added, which is that within 4 Å whose 1s level the defect moves most, up or down. In, Ga and Zn count as bonded to O within 2.65, 2.35 and 2.5 Å, and to H within 2.45, 2.2 and 2.25, and H to O within 1.3.", "film's_making": "The film is modelled by 8 cubic, periodic and stoichiometric cells of 168 atoms, with no surface and no hydrogen of their own. A learned potential cooled each from a melt, at 10 K/ps from 1,900 to 700 K, at no pressure. r²SCAN relaxed the cells to zero pressure, though a cube keeps a shear stress of about 1 GPa, and aged them: it put a vacancy (neutral, and +2) or a proton at each O, or a hydride beside each metal atom, relaxed, undid that and relaxed again, and kept any form that was over 0.04 eV lower with no O–O or metal–metal bond. A wider search can still find lower ones. A sputtered or ALD film isn't made so, and its structure may differ.", "known_errors": "An initial-state shift can have the wrong sign beside a defect: in our first 450 or so defects, r²SCAN's hole added 0.4 to 1.0 eV at a hydroxyl, and took 0.3 to 1.0 eV from a metal with trapped electrons, 0.2 ± 0.1 from a hydride's metal and 0.1 ± 0.2 from an O beside a vacancy. Beside a charged defect that was alone, with no free carriers, the shifts would be roughly 0.2 eV higher for each positive charge and lower for each negative one, which can be 100% of them, and that isn't added. The few drawn atoms leave the zero of the shifts with a hole unsure by about 0.04 eV, or 8% of a shift of 0.5 eV. In five defects' cells, a cutoff of 600 eV or four k-points moved r²SCAN's shifts by at most 0.01 eV, or 2% of their mean size. Between gases, such shifts were within about 5% of those of PySCF with all electrons, though each metal had only two or three gases. No larger cell was tried, and no second code has repeated a film.", "lab_check": "Against hydroxyls' measured O 1s shifts in eight crystalline hydroxides and oxyhydroxides, r²SCAN's were 14% (0.16 eV) off on average, mostly too small, which passes our bar of 25%. LAK's and HSE06's were 12% off. In amorphous InGaZnO₄, ZnGa₂O₄ and ZnAl₂O₄, seven separations of O 1s from a metal's line, less the same in that metal's own oxide, were 92% (0.23 eV) off in r²SCAN, which misses that bar, though the sources themselves scatter by 0.1 to 0.3 eV. The shifts of metal–metal bonds in GaSe and InSe had the right sign and were 33% too small, but are too few for a test. No shift at a vacancy or a hydride was checked.", "series": "XPS shifts: single H atoms in oxygen vacancies in amorphous In–Ga–Zn oxide (In:Ga:Zn = 1:3:2)", "cell": {"name": "cell 2, site 85", "atoms_with_no_defect": "In12 Ga36 Zn24 O96", "side_Å": 12.81, "film's_density_g/cm³": 5.48}, "charge": "−1", "hydrogen_is": "H on metal", "metals_about_the_vacant_site_in_the_perfect_film": "GaZn3", "atoms_within_4_Å_of_the_defect_or_described_below,_by_their_numbers_in_this_cell,_xyz_in_Å": "the vacant site: 1.07 2.38 2.84; H 167: 0.00 0.00 0.00; Ga 26: 1.96 3.12 3.89; Zn 69: 2.09 1.29 2.25; O 165: 0.17 1.49 1.79; Ga 14: -0.26 1.67 -0.13; Zn 60: -0.75 -0.49 1.61; Zn 58: 1.72 -0.29 -0.69; Ga 15: -0.85 2.85 2.63; O 77: 0.23 4.13 3.59; O 86: 0.08 -1.13 -1.91; O 130: 1.24 1.75 -1.37; O 139: -0.45 -2.41 0.74; O 115: -1.97 1.34 -1.19; O 121: -2.36 0.44 1.38; Zn 70: -1.81 -0.59 -2.02; O 101: -1.54 1.76 3.98; O 98: 2.58 3.57 0.57; O 142: 2.37 -1.86 0.48; O 85: 3.14 4.57 3.53; O 118: -0.63 3.43 0.46; O 93: 2.25 2.70 5.70; Ga 29: 0.95 4.40 0.41; Ga 37: -0.15 -3.01 -1.02; O 78: 3.08 0.72 0.49; O 122: 0.65 -1.16 2.91; Ga 44: 1.15 -2.45 1.71; O 109: 3.30 -0.14 3.01; Ga 39: 3.76 4.14 1.83; O 138: -3.26 -1.05 -0.70; Ga 41: 0.33 5.95 3.16; Ga 23: -3.61 0.73 0.02; O 117: 1.15 5.87 1.52; Ga 25: 1.19 -1.17 -3.42; O 145: 2.84 -1.05 -2.34; O 102: -2.48 3.72 2.31; Zn 55: 0.80 2.01 -3.24; O 129: -0.23 2.03 -6.30", "about_this_form": ["A wider search in r²SCAN has since found a lower form at this site and charge.", "In r²SCAN this form's highest filled level lies over the conduction edge or within 0.3 eV of it, so in a larger cell the band may take its electrons.", "Its H is bonded as at charge +1, and metals nearby trap the two further electrons. Except in Ga-rich films with no In, such forms nearly always lie over their site's form at +1 in HSE06, even with the Fermi level at the conduction edge."], "atoms": [{"line": "O 1s of atom 118", "is": "the most changed O within 4 Å", "neighbours_(and_how_many_O_each_metal_has)": "Ga at 1.85 Å (4 O), Ga at 1.90 Å (4 O), Zn at 2.19 Å (5 O), Ga at 2.26 Å (5 O)", "from_the_defect_Å": 3.11, "in_the_perfect_film": "Ga at 1.87 Å (4 O), Ga at 1.88 Å (4 O), Ga at 2.04 Å (5 O)", "moved_from_there_Å": 0.41, "initial-state_shift_in_r²SCAN_eV": 0.02, "of_which_the_change_from_the_perfect_film_eV": -0.52, "shift_with_the_hole_eV": {"r²SCAN": -0.03, "LAK": -0.04, "HSE06": -0.05}}, {"line": "Ga 2p of atom 14", "is": "the nearest metal to an H on metal", "neighbours": "O at 1.90, 1.95, 1.98 and 2.03 Å; H at 1.69 Å; nearest metal Zn at 2.82 Å", "from_the_defect_Å": 1.69, "in_the_perfect_film": "O at 1.82, 1.88, 1.89 and 1.92 Å; nearest metal Zn at 2.87 Å", "moved_from_there_Å": 0.21, "initial-state_shift_in_r²SCAN_eV": 0.26, "of_which_the_change_from_the_perfect_film_eV": 0.05, "shift_with_the_hole_eV": {"r²SCAN": 0.02, "LAK": 0.03, "HSE06": 0.0}}, {"line": "Ga 2p of atom 26", "is": "a metal with a share of the trapped electrons", "neighbours": "O at 1.88, 1.90 and 2.03 Å; nearest metal Zn at 2.47 Å", "from_the_defect_Å": 1.57, "in_the_perfect_film": "O at 1.81, 1.83, 1.84 and 1.93 Å; nearest metal Ga at 2.85 Å", "moved_from_there_Å": 0.52, "s_electrons_gained_in_r²SCAN": 0.15, "initial-state_shift_in_r²SCAN_eV": -0.34, "of_which_the_change_from_the_perfect_film_eV": -0.22, "shift_with_the_hole_eV": {"r²SCAN": -0.81, "LAK": -0.85, "HSE06": -0.89}}, {"line": "Zn 2p of atom 69", "is": "a metal with a share of the trapped electrons", "neighbours": "O at 1.98, 2.02 and 2.10 Å; nearest metal Ga at 2.47 Å", "from_the_defect_Å": 1.61, "in_the_perfect_film": "O at 1.94, 1.95, 1.99, 2.14 and 2.41 Å; nearest metal Zn at 2.91 Å", "moved_from_there_Å": 0.6, "s_electrons_gained_in_r²SCAN": 0.08, "initial-state_shift_in_r²SCAN_eV": 0.2, "of_which_the_change_from_the_perfect_film_eV": 0.72, "shift_with_the_hole_eV": {"r²SCAN": -0.52, "LAK": -0.61, "HSE06": -0.61}}], "other_atoms_within_4_Å": {"columns": "the atom (and its neighbours), its distance from the defect in Å, its initial-state shift in r²SCAN, and the change in that from the perfect film, in eV", "rows": ["O 165 (Ga2Zn2, was GaZn3) 1.65 -0.58 -0.10", "Zn 60 (4 O and 1 H, was 5 O) 1.85 -0.02 0.15", "Zn 58 (5 O and 1 H, was 6 O) 1.87 0.10 0.56", "Ga 15 (5 O) 1.99 -0.22 -0.25", "O 77 (Ga3) 2.09 0.35 -0.07", "O 86 (Ga2Zn2) 2.23 -0.03 -0.08", "O 130 (InGaZn2) 2.54 -0.03 0.11", "O 139 (Ga2Zn) 2.56 -0.23 -0.32", "O 115 (Ga3Zn) 2.67 0.61 -0.23", "O 121 (InGaZn) 2.77 -0.83 -0.19", "Zn 70 (4 O) 2.77 0.56 0.02", "O 101 (InGa2) 2.91 -0.73 -0.19", "O 98 (InGa2) 2.98 0.12 0.11", "O 142 (InGaZn2) 3.04 -0.14 0.04", "O 85 (Ga2Zn) 3.09 -0.39 -0.27", "O 93 (Ga2Zn) 3.11 -0.23 -0.17", "Ga 29 (4 O) 3.16 -0.03 -0.09", "Ga 37 (5 O) 3.18 -0.17 -0.14", "O 78 (InZn3) 3.20 -0.52 0.20", "O 122 (Ga2Zn, was Ga2Zn2) 3.20 0.10 0.05", "Ga 44 (4 O) 3.20 -0.17 -0.04", "O 109 (GaZn3, was GaZn2) 3.37 -0.22 0.06", "Ga 39 (4 O) 3.37 -0.20 0.04", "O 138 (InGaZn2) 3.50 -0.19 -0.11", "Ga 41 (4 O) 3.66 0.33 0.10", "Ga 23 (5 O) 3.68 -0.24 -0.16", "O 117 (Ga2Zn) 3.73 0.21 -0.15", "Ga 25 (4 O) 3.80 0.05 -0.03", "O 145 (InGa2Zn) 3.83 0.02 0.01", "O 102 (Ga2Zn) 3.83 -0.32 -0.11", "Zn 55 (4 O) 3.90 -0.12 0.13", "O 129 (Ga2Zn) 3.91 -0.54 -0.09"]}, "initial-state_shifts_in_r²SCAN_of_the_cell's_95_O": {"mean_change_from_the_perfect_film_of_the_21_within_4_Å_eV": -0.1, "greatest_eV": {"here": 1.16, "at_the_same_sites_in_the_perfect_film": 1.16}, "number_over_+0.8_eV": {"here": 1, "at_the_same_sites_in_the_perfect_film": 2}}, "rough_addition_to_the_shifts_beside_the_defect_if_it_were_alone,_with_no_background_or_free_carriers,_as_a_point_charge_in_the_film's_calculated_static_permittivity_eV": -0.23, "mean_seconds_for_one_hole_on_16_vCPUs,_with_the_last_two_starting_from_r²SCAN's_orbitals": {"the start in PBEsol": 282, "r²SCAN": 483, "LAK": 464, "HSE06": 2963}, "run_times": ["r²SCAN ground state, with core levels and field gradients, in VASP, 2 runs (168 atoms): 660 to 910 s each on 16 vCPUs (AMD EPYC).", "single points with a core hole in r²SCAN, then LAK, then HSE06, in VASP, 4 runs (168 atoms): 3,375 to 5,512 s each on 16 vCPUs (AMD EPYC, Intel Xeon).", "LAK ground state, with core levels and field gradients, in VASP (168 atoms): 1,044 s on 16 vCPUs (AMD EPYC).", "HSE06 ground state, with core levels and field gradients, in VASP (168 atoms): 3,460 s on 16 vCPUs (Intel Xeon)."]}